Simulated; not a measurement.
{"formula": "RbCoCl3", "space_group": "P6_3/mmc", "property": "band gap", "method": {"name": "HSE06, without phonons or spin–orbit coupling", "program": "dft", "known_error": "In our tests on 44 magnetic insulators of 3d metals, HSE06 missed the measured gap, mostly an edge of absorption, by 0.7 eV on average, and was usually too wide."}, "notes": ["Whether the gap is direct is judged in the zone of the magnetic cell, which is twice as large as the crystal's primitive cell and folds its bands.", "Excitations within a partly filled d shell can absorb light far below this gap.", "The remaining notes are on the crystal's structure and ground state.", "r²SCAN+U+rVV10 can choose the wrong magnetic order, or give one to a crystal that really has none."], "structure": {"cell": {"a": 6.951, "c": 5.897}, "sites": [["Rb", "2c", "1/3", "2/3", 0.25], ["Co", "2a", 0, 0, 0], ["Cl", "6h", 0.8378, 0.6756, 0.25]], "relaxed_in": "r²SCAN+U+rVV10 (U = 2.3 eV on Co)", "starting_structure": "a calculated one from the Materials Project"}, "values": {"band_gap_eV": 4.3, "gap_type": "indirect, but nearly direct", "least_direct_gap_eV": 4.31, "sizes_of_the_largest_moments_within_atomic_spheres_μB": {"Co": 2.67}}, "measured": ["Measured: ordered moment 3.19 μB (for Co, 1.5 K, neutron powder diffraction).", "Measured: ordered moment 3.19 μB (for Co, give or take 0.14, the moment's component along c, at 1.5 K, by neutron diffraction, on a powder)."], "ground_state": {"method": "r²SCAN+U+rVV10", "program": "dft", "energy_above_hull_meV_per_atom": 0, "band_gap_eV": 2.94, "magnetic_order": "antiferromagnetic"}, "run_times": {"this_property": ["HSE06 single point with band energies (20 atoms, 18 k-points, bands at 7 k-points, spin-polarised): 95 s on 16 vCPUs (AMD EPYC)."]}}